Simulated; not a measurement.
{"formula": "MnTi3S8", "space_group": "R-3m", "property": "band gap", "method": {"name": "HSE06, without phonons or spin–orbit coupling", "program": "dft", "known_error": "In our tests on 44 magnetic insulators of 3d metals, HSE06 missed the measured gap, mostly an edge of absorption, by 0.7 eV on average, and was usually too wide."}, "notes": ["Whether the gap is direct is judged in the zone of the magnetic cell, which is twice as large as the crystal's primitive cell and folds its bands.", "HSE06 can hold up moments and open a false gap in a compound that is really a metal, as many with one d electron or a mixed valence are.", "The remaining notes are on the crystal's structure and ground state.", "r²SCAN+rVV10 can give a metal moments that are too large, or that the real one lacks, and can choose the wrong order."], "caution": "The crystal's structure or ground state is in some doubt; see the notes after the results.", "structure": {"cell": {"a": 6.766, "c": 17.744}, "sites": [["Mn", "3a", 0, 0, 0], ["Ti", "9e", 0.5, 0, 0], ["S", "6c", 0, 0, 0.2539], ["S", "18h", 0.1624, 0.8376, 0.0785]], "relaxed_in": "r²SCAN+rVV10", "starting_structure": "a calculated one from the Alexandria database"}, "values": {"band_gap_eV": 0.4, "gap_type": "direct", "least_direct_gap_eV": 0.4}, "ground_state": {"method": "r²SCAN+rVV10", "program": "dft", "energy_above_hull_meV_per_atom": 29, "band_gap_eV": 0.0, "magnetic_order": "antiferromagnetic"}, "notes_on_the_results": {"notes": ["The remaining notes are on the crystal's structure and ground state.", "The crystal's relaxation began in space group C2/m with 12 atoms in the primitive cell, and ended within 0.03 Å of the higher symmetry of space group R-3m.", "A non-collinear magnetic order, of which none was calculated, is likely to be lower.", "The ground state's bands, in r²SCAN+rVV10, touch or overlap only slightly, and that functional can close a real gap."]}, "run_times": {"this_property": ["HSE06 single point, 2 runs (24 atoms, 32 k-points, spin-polarised): 61 to 86 s each on 32 vCPUs (AMD EPYC).", "PBEsol+U single point, 6 runs (24 atoms, 8 k-points, spin-polarised): 18 to 29 s each on 4 vCPUs (AMD EPYC), summing to 2.5 min.", "PBEsol+U search for the lowest filling of the orbitals (24 atoms, 8 k-points, spin-polarised, light settings): 37 s on 4 vCPUs (AMD EPYC).", "HSE06 single point with band energies (24 atoms, 32 k-points, bands at 5 k-points, spin-polarised): 80 s on 32 vCPUs (AMD EPYC).", "Together these used 2.2 vCPU-hours."]}}